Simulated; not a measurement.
{"formula": "Th2S3", "space_group": "Pnma", "property": "cell", "units": {"volume": "Å³ per atom", "a": "Å", "b": "Å", "c": "Å"}, "notes": ["A calculated cell leaves out zero-point and thermal expansion, unless its method names them.", "The starting structure is a calculated one from the Materials Project, with 20 atoms in the primitive cell.", "Each ground state has the lowest of a few collinear magnetic orders, which needn't be the real crystal's.", "A method without structure_from relaxed the crystal itself. Its time sums all of its runs on this crystal, with any search of magnetic orders. A method with structure_from starts from that ground state, whose runs its time leaves out, and so does one with relaxed_again_from, which then relaxes the crystal by its own method. Runs on elements and free atoms, which many crystals share, are mostly left out too. Machines differ, so like runs' times can differ severalfold. K-points are counted before symmetry."], "notes_on_several_methods": [{"methods": ["MACE-MPA-0 (a learned potential that was trained on PBE), at its own relaxed structure and not DFT's", "PET-OMat (a learned potential that was trained on PBE), at its own relaxed structure and not DFT's", "PET-OMATPES (a learned potential that was trained on r²SCAN), at its own relaxed structure and not DFT's", "LAK", "r²SCAN", "r²SCAN+D4", "r²SCAN+rVV10", "r²SCAN-L"], "note": "The ground state's runs didn't search the filling of the open d or f shell, so a state of lower energy, perhaps with a gap, may have been missed."}], "calculated": {"learned potentials": [{"method": "MACE-MPA-0 (a learned potential that was trained on PBE), at its own relaxed structure and not DFT's", "program": "UPET 0.3.1; MACE 0.3.16; ASE 3.30", "calculation": "a look by learned potentials", "values": {"volume": 23.23}, "vCPU_hours": 0.46, "longest_run": "The learned potentials MACE-MPA-0, PET-MAD, PET-OMat and PET-OMATPES, relaxation in each (32 atoms): 1.9 min on 4 vCPUs (AMD EPYC)", "time_is_shared_with": ["PET-OMATPES", "PET-OMat"]}, {"method": "PET-OMat (a learned potential that was trained on PBE), at its own relaxed structure and not DFT's", "program": "UPET 0.3.1; MACE 0.3.16; ASE 3.30", "calculation": "a look by learned potentials", "values": {"volume": 23.34}, "vCPU_hours": 0.46, "longest_run": "The learned potentials MACE-MPA-0, PET-MAD, PET-OMat and PET-OMATPES, relaxation in each (32 atoms): 1.9 min on 4 vCPUs (AMD EPYC)", "time_is_shared_with": ["PET-OMATPES", "MACE-MPA-0"]}, {"method": "PET-OMATPES (a learned potential that was trained on r²SCAN), at its own relaxed structure and not DFT's", "program": "UPET 0.3.1; MACE 0.3.16; ASE 3.30", "calculation": "a look by learned potentials", "values": {"volume": 23.48}, "vCPU_hours": 0.46, "longest_run": "The learned potentials MACE-MPA-0, PET-MAD, PET-OMat and PET-OMATPES, relaxation in each (32 atoms): 1.9 min on 4 vCPUs (AMD EPYC)", "time_is_shared_with": ["PET-OMat", "MACE-MPA-0"]}], "the local density approximation": [{"method": "LDA", "program": "our DFT code", "values": {"volume": 22.03, "a": 10.736, "b": 3.885, "c": 10.564}, "magnetic_order": "none", "vCPU_hours": 0.93, "longest_run": "Our DFT code, LDA single point (20 atoms, 84 k-points, spin-polarised, light settings): 49 s on 4 vCPUs (AMD EPYC)"}], "GGAs": [{"method": "AM05", "program": "VASP 6.6.1", "values": {"volume": 22.42, "a": 10.779, "b": 3.896, "c": 10.677}, "magnetic_order": "none"}, {"method": "BLYP", "program": "our DFT code", "values": {"volume": 24.87, "a": 11.035, "b": 3.988, "c": 11.3}, "magnetic_order": "none", "vCPU_hours": 1.7, "longest_run": "Our DFT code, BLYP relaxation (20 atoms, 90 k-points, 7 steps): 67 s on 16 vCPUs (Intel Xeon)"}, {"method": "PBE", "program": "VASP 6.6.1", "values": {"volume": 23.38, "a": 10.876, "b": 3.932, "c": 10.933}, "magnetic_order": "none"}, {"method": "PBE", "program": "our DFT code", "values": {"volume": 23.33, "a": 10.876, "b": 3.933, "c": 10.906}, "magnetic_order": "none", "vCPU_hours": 1.3, "longest_run": "Our DFT code, PBE single point (20 atoms, 24 k-points, spin-polarised): 52 s on 4 vCPUs (Intel Xeon)"}, {"method": "PBEsol", "program": "our DFT code", "values": {"volume": 22.4, "a": 10.783, "b": 3.901, "c": 10.651}, "magnetic_order": "none", "vCPU_hours": 0.98, "longest_run": "Our DFT code, PBEsol single point (20 atoms, 84 k-points, spin-polarised, light settings): 74 s on 4 vCPUs (Intel Xeon)"}, {"method": "PBEsol", "program": "VASP 6.6.1", "values": {"volume": 22.44, "a": 10.787, "b": 3.899, "c": 10.67}, "magnetic_order": "none"}, {"method": "revPBE", "program": "our DFT code", "values": {"volume": 23.7, "a": 10.913, "b": 3.945, "c": 11.008}, "magnetic_order": "none", "vCPU_hours": 1.4, "longest_run": "Our DFT code, revPBE single point (20 atoms, 24 k-points, spin-polarised): 58 s on 4 vCPUs (Intel Xeon)"}, {"method": "RPBE", "program": "our DFT code", "values": {"volume": 23.85, "a": 10.929, "b": 3.95, "c": 11.049}, "magnetic_order": "none", "vCPU_hours": 1.4, "longest_run": "Our DFT code, RPBE single point (20 atoms, 24 k-points, spin-polarised): 63 s on 4 vCPUs (Intel Xeon)"}], "GGAs with dispersion forces": [{"method": "BEEF-vdW", "program": "VASP 6.6.1", "values": {"volume": 23.64, "a": 10.918, "b": 3.942, "c": 10.988}, "magnetic_order": "none"}, {"method": "optB86b-vdW", "program": "VASP 6.6.1", "values": {"volume": 23.0, "a": 10.853, "b": 3.919, "c": 10.815}, "magnetic_order": "none"}, {"method": "optB88-vdW", "program": "VASP 6.6.1", "values": {"volume": 23.48, "a": 10.904, "b": 3.938, "c": 10.937}, "magnetic_order": "none"}, {"method": "rev-vdW-DF2", "program": "VASP 6.6.1", "values": {"volume": 23.03, "a": 10.856, "b": 3.921, "c": 10.821}, "magnetic_order": "none"}, {"method": "rVV10", "program": "VASP 6.6.1", "values": {"volume": 24.09, "a": 10.974, "b": 3.963, "c": 11.076}, "magnetic_order": "none"}, {"method": "vdW-DF-cx", "program": "VASP 6.6.1", "values": {"volume": 22.67, "a": 10.819, "b": 3.907, "c": 10.726}, "magnetic_order": "none"}, {"method": "vdW-DF2", "program": "VASP 6.6.1", "values": {"volume": 25.55, "a": 11.136, "b": 4.023, "c": 11.405}, "magnetic_order": "none"}, {"method": "vdW-DF3-opt2", "program": "VASP 6.6.1", "values": {"volume": 22.94, "a": 10.846, "b": 3.918, "c": 10.794}, "magnetic_order": "none"}], "meta-GGAs": [{"method": "LAK", "program": "VASP 6.6.1", "values": {"volume": 24.51, "a": 10.987, "b": 3.961, "c": 11.262}, "magnetic_order": "ferromagnetic, undecided"}, {"method": "MS2", "program": "VASP 6.6.1", "values": {"volume": 22.92, "a": 10.818, "b": 3.903, "c": 10.859}, "magnetic_order": "none"}, {"method": "OFR2", "program": "VASP 6.6.1", "values": {"volume": 22.78, "a": 10.798, "b": 3.903, "c": 10.811}, "magnetic_order": "none"}, {"method": "revTPSS", "program": "VASP 6.6.1", "values": {"volume": 23.03, "a": 10.871, "b": 3.923, "c": 10.803}, "magnetic_order": "none"}, {"method": "r²SCAN", "program": "our DFT code", "values": {"volume": 23.48, "a": 10.877, "b": 3.932, "c": 10.982}, "magnetic_order": "ferromagnetic, undecided", "vCPU_hours": 3.3, "longest_run": "Our DFT code, r²SCAN single point (20 atoms, 84 k-points, spin-polarised, light settings): 2.4 min on 16 vCPUs (Intel Xeon)"}, {"method": "r²SCAN", "program": "VASP 6.6.1", "values": {"volume": 23.51, "a": 10.879, "b": 3.931, "c": 10.995}, "magnetic_order": "ferromagnetic, undecided"}, {"method": "r²SCAN+D4", "program": "our DFT code", "values": {"volume": 23.24, "a": 10.853, "b": 3.923, "c": 10.917}, "magnetic_order": "ferromagnetic, undecided", "vCPU_hours": 4.1, "longest_run": "Our DFT code, r²SCAN+D4 single point (20 atoms, 84 k-points, spin-polarised, light settings): 3.1 min on 16 vCPUs (Intel Xeon)"}, {"method": "r²SCAN+rVV10", "program": "our DFT code", "values": {"volume": 23.2, "a": 10.855, "b": 3.923, "c": 10.899}, "magnetic_order": "ferromagnetic, undecided", "vCPU_hours": 3.3, "longest_run": "Our DFT code, r²SCAN+rVV10 single point (20 atoms, 84 k-points, spin-polarised, light settings): 1.8 min on 16 vCPUs (Intel Xeon)"}, {"method": "SCAN", "program": "VASP 6.6.1", "values": {"volume": 23.31, "a": 10.831, "b": 3.921, "c": 10.979}, "magnetic_order": "none"}], "hybrid functionals": [{"method": "B3LYP", "program": "our DFT code", "values": {"volume": 24.51, "a": 10.949, "b": 3.97, "c": 11.279}, "magnetic_order": "none", "vCPU_hours": 22, "longest_run": "Our DFT code, B3LYP single point (20 atoms, 32 k-points, spin-polarised): 13 min on 32 vCPUs (Intel Xeon)"}, {"method": "HSE06", "program": "our DFT code", "values": {"volume": 23.13, "a": 10.811, "b": 3.917, "c": 10.924}, "magnetic_order": "none", "vCPU_hours": 15, "longest_run": "Our DFT code, HSE06 single point (20 atoms, 32 k-points, spin-polarised): 8.4 min on 32 vCPUs (AMD EPYC)"}, {"method": "HSE06", "program": "VASP 6.6.1", "values": {"volume": 23.16, "a": 10.778, "b": 3.874, "c": 11.092}, "magnetic_order": "none"}, {"method": "HSE06+D3", "program": "our DFT code", "values": {"volume": 22.17, "a": 10.719, "b": 3.877, "c": 10.67}, "magnetic_order": "none", "vCPU_hours": 17, "longest_run": "Our DFT code, HSE06+D3 single point (20 atoms, 32 k-points, spin-polarised): 9.1 min on 32 vCPUs (AMD EPYC)"}, {"method": "HSEsol", "program": "our DFT code", "values": {"volume": 22.58, "a": 10.754, "b": 3.896, "c": 10.777}, "magnetic_order": "none", "vCPU_hours": 14, "longest_run": "Our DFT code, HSEsol relaxation (20 atoms, 32 k-points, 7 steps): 6.7 min on 32 vCPUs (AMD EPYC)"}, {"method": "PBE0", "program": "our DFT code", "values": {"volume": 23.22, "a": 10.807, "b": 3.92, "c": 10.963}, "magnetic_order": "none", "vCPU_hours": 17, "longest_run": "Our DFT code, PBE0 single point (20 atoms, 32 k-points, spin-polarised): 8.1 min on 32 vCPUs (AMD EPYC)"}, {"method": "r²SCAN0", "program": "our DFT code", "values": {"volume": 23.45, "a": 10.827, "b": 3.924, "c": 11.04}, "magnetic_order": "none", "vCPU_hours": 17, "longest_run": "Our DFT code, r²SCAN0 relaxation (20 atoms, 32 k-points, spin-polarised, 8 steps): 8.3 min on 32 vCPUs (AMD EPYC)"}, {"method": "r²SCANh", "program": "our DFT code", "values": {"volume": 23.45, "a": 10.852, "b": 3.935, "c": 10.986}, "magnetic_order": "none", "vCPU_hours": 19, "longest_run": "Our DFT code, r²SCANh relaxation (20 atoms, 32 k-points, 7 steps): 11 min on 32 vCPUs (AMD EPYC)"}]}, "without_a_value": [{"methods": ["revPBE+D3 in our DFT code"]}, {"methods": ["r²SCAN+D3 in our DFT code"]}, {"methods": ["r²SCAN in ABINIT"], "why": "Our set-up doesn't run it."}, {"methods": ["PBE+D3 in our DFT code"]}]}